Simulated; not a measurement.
{"formula": "ZrSiP2", "space_group": "Pm", "property": "electric field gradients and quadrupole couplings", "method": {"name": "r²SCAN", "program": "dft", "known_error": "In our tests on 74 crystals, 83 quadrupole couplings of various elements lay typically 10% from the measured ones, and within 25% four times in five, though small ones can be far off."}, "notes": ["The gradients are for atoms at rest. Vzz is the tensor's principal value of largest size. A coupling is the size of eQVzz/h, for the isotope's tabulated quadrupole moment Q (Stone, IAEA, INDC(NDS)-0833, 2021). A site's number counts its element's sites in the structure's order."], "caution": "Some of these results are doubtful; see the notes after them.", "values": {"sites": {"Zr": {"Vzz_1e21_V_per_m2": 4.54, "asymmetry": 0.22, "Vzz_axis": "at 88° to its shortest bond (to P)", "isotope": "91Zr", "quadrupole_coupling_size_MHz": 19.3, "highest_NQR_line_MHz": 5.74}, "Si": {"Vzz_1e21_V_per_m2": -3.75, "asymmetry": 0.28}, "P1": {"Vzz_1e21_V_per_m2": -4.14, "asymmetry": 0.39}, "P2": {"Vzz_1e21_V_per_m2": 3.83, "asymmetry": 0.24}}}, "structure": {"cell": {"a": 3.719, "b": 3.637, "c": 5.347, "beta": 110.03}, "sites": [["Zr", "1a", 0, 0, 0], ["Si", "1b", 0.3466, 0.5, 0.4138], ["P", "1a", 0.7317, 0, 0.4144], ["P", "1b", 0.4218, 0.5, 0.8438]], "relaxed_in": "r²SCAN", "starting_structure": "a calculated one from the Alexandria database"}, "ground_state": {"method": "r²SCAN", "program": "dft", "energy_above_hull_meV_per_atom": 26, "magnetic_order": "none"}, "notes_on_the_results": {"notes": ["At Si, P1 and P2, a coarser mesh of k-points may change the gradient by up to a quarter, or by 0.04 × 10²¹ V/m² where it is small.", "The remaining notes are on the crystal's structure and ground state.", "The ground state's bands, in r²SCAN, touch or overlap only slightly, and that functional can close a real gap."]}, "run_times": {"this_property": ["r²SCAN single point with electric field gradients, 2 runs (4 atoms): 21 s (5,632 k-points) and 39 s (14,784 k-points) on 16 vCPUs (AMD EPYC)."]}}